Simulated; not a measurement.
{"fragment": "OH", "formula": "HO", "covered_by": "hfac*, 3 in the cell, or 1.6 a nm²", "abbreviations": {"hfac": "hexafluoroacetylacetonate, C5HO2F6"}, "face": "Ir(211)", "about": "Part of a network of reactions for the thermal atomic layer deposition of Ir on itself. The slab was cut from the crystal at rev-vdW-DF2's lattice (a = 3.859 Å), and is 8.5 Å thick, with its lowest 50% of atoms held. It has (111) terraces three atoms wide, between (100) steps. In rev-vdW-DF2's tests of this slab with Cl, CO and an adatom, a finer k-mesh than the energies' moved an energy of adsorption by up to 0.008 eV (0.4%), a wider cell (where the site was the same) by 0.009 eV (0.5%), and more held layers by 0.02 eV (1.2%), where the percentages are of those energies' mean size.", "method": "Plane-wave PAW DFT in our DFT code. rev-vdW-DF2 made the structures and vibrations, from starts that learned potentials proposed, and r²SCAN+rVV10, optB88-vdW and RPBE are single points on those structures. optB88-vdW is close kin to rev-vdW-DF2, so their agreement shows little. RPBE has no dispersion, so it binds large fragments too weakly, to the slab and to each other. A star marks what is adsorbed. Energies are electronic, with no zero-point energy unless they say so. PET-MAD ran with D3 dispersion. The slab is Ir120, with its lowest 60 atoms held, in a cell of 1.82 nm² by 27.5 Å, with a dipole correction. Its k-mesh is 2×2 shifted for structures and 2×2 shifted for energies, which are extrapolated from a Gaussian smearing of 0.2 eV. Each energy had a search for lower electronic states. rev-vdW-DF2's also tested for a magnet, and the other methods have spin only where it found one. In a bond or a structure the slab's atoms are marked (s) and the layer's (l), and z is from the slab's highest atom under the layer alone. Atoms count as bonded within 1.22 times the sum of their covalent radii plus 0.1 Å, and hollows of different stacking aren't told apart. Wavenumbers are with the slab held still, so by the reduced mass the stretch of a bond to one of its atoms is too low, by up to about half where that atom is much the lighter. The layer is held still too, so the stretch of a heavy atom's bond to one of its light atoms can be several times too low. The layer's copies are spectators, and whatever the equation names is added to them. Every structure has that same count, which stay whole on the slab but are arranged anew, and its energy is taken against the layer alone, as its own search arranged it, which needn't be the lowest way. What is added can squeeze the spectators into the rest of a small cell, which can cost more than on a wide face at this coverage. Only a metal atom that is added, bare or in a complex, may bond to spectators, and not if one of its ligands is their like. Any other bond to one counts as another species, and so as another step. Whether such a layer would form, or last at a process's temperature, isn't tested here.", "the_layer_alone_in_rev-vdW-DF2": {"copies_by_their_bonds": {"C to 1 Ir (×2); O to 1 Ir (×2)": 2, "C to 1 Ir (×2); O to 1 Ir": 1}}, "known_errors": ["Against 9 binding energies of H, O and small molecules on Ru, Rh and Ir, derived from measurements, the mean absolute error was 0.33 eV (29% of the mean size) in rev-vdW-DF2, 0.49 (43%) in r²SCAN+rVV10, 0.33 (29%) in optB88-vdW and 0.29 (25%) in RPBE. In rev-vdW-DF2, all of them were too strong. RPBE's error is mostly that of NH₃ and two alkanes, which it binds too weakly or not at all. In rev-vdW-DF2, 7 differences between them of over 0.2 eV (0.61 on average) were 25% off, and 100% had the right sign. So rev-vdW-DF2 missed our pass mark (0.2 eV and 25%, with differences under 50% off and 85% right in sign). Trends between faces are barely tested. No measured case had a halogen, a precursor or a large ligand, or was on Mo or a compound.", "That check is of clean faces. Among spectators only two values were checked, water's binding among O on Ru and CO's barrier to burning among O on Rh (with 0.44 of a layer, against the measured 0.5), and the mean absolute error was 0.18 eV (20% of the mean size) in rev-vdW-DF2, 0.33 (37%) in r²SCAN+rVV10, 0.18 (21%) in optB88-vdW and 0.27 (30%) in RPBE. These are too few for a pass.", "A lower arrangement may exist. A fragment that is no step's reactant has seldom had such a start.", "Of 161 random states and tops on covered faces, a search twice as long from another seed found one lower by over 0.1 eV for 29 (18%), by 1.12 eV at most, and only a higher one for 25. It found one for 1 of the 2 that had none.", "In 14 random cases with no spin in the narrower cells, VASP's r²SCAN+rVV10 gave the saddles' heights over their two ends within 0.008 eV of this program's on average (1.0% of their mean size), and 0.04 eV at worst."], "search": "The learned potential PET-MAD relaxed 66 starts, and then 32 changes to the lowest. Some were set aside, as it bonded to a spectator (9 starts); a spectator broke up (3 starts). Another learned potential relaxed the lowest again. DFT relaxed 4 of the proposed structures.", "reaction": "H2O(g) → OH* + 0.5 H2(g)", "its_energy_eV": {"covered": {"rev-vdW-DF2": -0.65, "r²SCAN+rVV10": -0.77, "optB88-vdW": -0.69, "RPBE": -0.24, "range": "0.53 eV, 90% of their mean size (0.12 eV without RPBE)", "signs": "agree"}, "clean": {"rev-vdW-DF2": -0.68, "r²SCAN+rVV10": -0.83, "optB88-vdW": -0.71, "RPBE": -0.3}}, "rise_from_the_clean_face_eV": {"rev-vdW-DF2": 0.03, "r²SCAN+rVV10": 0.05, "optB88-vdW": 0.02, "RPBE": 0.06, "range": "0.04 eV, of values near zero (0.03 eV without RPBE)", "signs": "too near zero to tell"}, "in_rev-vdW-DF2": {"bonded": "O to 2 Ir", "bonded_on_the_clean_face": "O to 2 Ir", "bonds_to_the_slab_Å": {"O1–Ir(s)": [2.1, 2.11]}, "own_bonds_Å": {"O1–H2": 0.98}, "bader_charge_e": -0.38, "bader_charges_e": {"O1": -0.96, "H2": 0.58}, "work_function_eV": {"the_layer_alone": 5.92, "with_it": 5.85}, "wavenumbers_cm-1": "113 273 443 713 778 3580", "to_the_nearest_spectators_Å": ["H2–F(l) 2.40", "O1–O(l) 4.38", "O1–F(l) 5.18"], "structure_Å": "O1 0.00 0.00 1.54; H2 -0.82 -0.16 2.06; Ir(s) -0.40 1.29 -0.07; Ir(s) 0.14 -1.35 -0.06; F(l) -2.67 1.12 2.88; O(l) -1.11 4.21 2.00; F(l) 3.54 3.04 3.80"}, "notes": ["Some of the clean face's values are from a cell of another width."], "run_times": ["a search for a fragment's layers with the learned potential PET-MAD (218 atoms): 7,757 s on 16 vCPUs (AMD EPYC).", "anneals by molecular dynamics, and relaxations with a learned potential, and not DFT (162 atoms): 133 s on one shared H100.", "relaxations with a learned potential, and not DFT, 2 runs (162 to 164 atoms): 2 to 3 s each on one shared H100.", "rev-vdW-DF2 relaxation of a slab in our DFT code, 8 runs (162 to 164 atoms): 438 to 2,206 s each on 16 vCPUs (AMD EPYC, Intel Xeon).", "rev-vdW-DF2 single point on a slab in our DFT code, with a search for lower electronic states, 4 runs (162 to 164 atoms): 148 to 2,183 s each on 16 vCPUs (AMD EPYC, Intel Xeon).", "a search for a fragment's poses with the learned potential PET-MAD (122 atoms): 165 s on 16 vCPUs (Intel Xeon).", "a search for a fragment's poses among spectators with the learned potential PET-MAD (164 atoms): 925 s on 16 vCPUs (AMD EPYC).", "r²SCAN+rVV10 single point on a slab in our DFT code, with a search for lower electronic states, 2 runs (162 to 164 atoms): 319 to 341 s each on 16 vCPUs (AMD EPYC).", "optB88-vdW single point on a slab in our DFT code, with a search for lower electronic states, 2 runs (162 to 164 atoms): 113 to 145 s each on 16 vCPUs (AMD EPYC).", "RPBE single point on a slab in our DFT code, with a search for lower electronic states, 2 runs (162 to 164 atoms): 130 to 209 s each on 16 vCPUs (AMD EPYC, Intel Xeon).", "rev-vdW-DF2 force constants of an adsorbate by finite differences in our DFT code (164 atoms): 572 s on 16 vCPUs (AMD EPYC)."]}